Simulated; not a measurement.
{"formula": "BaCaMg2In2", "space_group": "P-3m1", "property": "plasma frequency and Fermi velocity", "method": {"name": "r²SCAN", "program": "The DFT code and BoltzTraP2 26.3.1", "known_error": "In our tests on 28 metals, its plasma frequencies missed the measured ones by 13% in the median and were mostly too high, most of all in the magnets Fe and FeSn, at 1.7 and 2.6 times the measured."}, "notes": ["BoltzTraP2 interpolated the bands from 357 irreducible k-points. The sums over the Fermi surface are at 300 K, without spin–orbit coupling. The plasma frequency is Drude's, unscreened. All electrons are taken to have one mean free path λ, which isn't calculated. Correlations that make electrons heavier are left out."], "structure": {"cell": {"a": 5.096, "c": 8.348}, "sites": [["Ba", "1a", 0, 0, 0], ["Ca", "1b", 0, 0, 0.5], ["Mg", "2d", "1/3", "2/3", 0.315], ["In", "2d", "1/3", "2/3", 0.7073]], "relaxed_in": "r²SCAN", "starting_structure": "a calculated one from the Alexandria database"}, "values": {"plasma_frequency_eV": 3.12, "rms_fermi_velocity_1e5_m_per_s": 4.93, "resistivity_times_mean_free_path_1e-16_ohm_m2": 26.2, "lowest_plasma_frequency_eV": 2.8, "highest_plasma_frequency_eV": 3.26, "resistivity_times_mean_free_path_along_best_axis_1e-16_ohm_m2": 24.6, "resistivity_times_mean_free_path_along_worst_axis_1e-16_ohm_m2": 30.3}, "ground_state": {"method": "r²SCAN", "program": "dft", "energy_above_hull_meV_per_atom": 9, "magnetic_order": "none"}, "notes_on_the_results": {"notes": ["The plasma frequency is 3.26 eV in the ab plane and 2.80 along c, with a root mean square of 3.12. On their own k-mesh, these sums have 0.48 states per eV and atom at the Fermi level.", "The resistivity times λ is 24.6 × 10⁻¹⁶ Ω m² in the ab plane and 30.3 along c, with a harmonic mean of 26.2."]}, "run_times": {"this_property": ["r²SCAN single point with band energies, 2 runs (6 atoms, 288 k-points): 13 s (bands at 54 k-points) and 22 s (bands at 147 k-points) on 4 vCPUs (AMD EPYC).", "r²SCAN single point with band energies, 3 runs (6 atoms, 288 k-points): from 9 s (bands at 320 k-points) to 10 s (bands at 357 k-points) on 16 vCPUs (AMD EPYC), summing to 29 s.", "BoltzTraP2, band interpolation and Boltzmann transport, 3 runs (6 atoms): from 4 s (5 bands, 54 irreducible k-points) to 5 s (6 bands, 147 irreducible k-points) on 4 vCPUs (AMD EPYC), summing to 13 s.", "Together these used 11 vCPU-minutes."]}}